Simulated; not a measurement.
{"formula": "CuGeIrS4", "space_group": "Imma", "property": "large polarons", "method": {"name": "r²SCAN, by Fröhlich's model and Feynman's solution of it, from the band masses, the Born charges and the vibrations at Γ", "program": "dft", "known_error": "In our tests on six simple semiconductors and halides, the electrons' coupling lay within 20% of the value that follows from measurements in five (listed by Devreese, arXiv:cond-mat/0004497) and was half of it in CuCl (whose measured phonon we took from memory), and holes, edges of d or f bands and compounds of Pb, Bi or Po weren't tested."}, "notes": ["Spin–orbit coupling is left out. Where an edge is made of the levels of Ir, other than s levels, it can change that carrier's mass severalfold, and the other values change with the mass.", "Masses are in electron masses, at the polar phonons' energy from each band edge, and α is the Fröhlich coupling. The model leaves out short-range forces, which can trap a carrier whatever its α.", "Here k is in the reciprocal vectors of the cell that is given.", "The remaining notes are on the crystal's structure and ground state.", "r²SCAN puts Cu's and Ag's filled d levels too high, so such a compound's gap is typically 0.6 to 1.1 eV too narrow, and can close."], "caution": "Some of these results are doubtful; see the notes after them.", "values": {"electron_frohlich_coupling": 0.286, "electron_polaron_binding_meV": 7.5, "electron_polaron_mass_m_e": 0.47, "hole_frohlich_coupling": 0.398, "hole_polaron_binding_meV": 10, "hole_polaron_mass_m_e": 0.63, "mean_longitudinal_polar_phonon_meV": 26}, "structure": {"cell": {"a": 6.984, "b": 7.114, "c": 9.802}, "sites": [["Cu", "4e", 0, 0.25, 0.6214], ["Ge", "4c", 0.25, 0.25, 0.25], ["Ir", "4a", 0, 0, 0], ["S", "8h", 0, 0.0109, 0.2407], ["S", "8i", 0.2246, 0.25, 0.0076]], "relaxed_in": "r²SCAN", "starting_structure": "a guess, made by putting other elements into another crystal's structure, and relaxing or resizing it with learned potentials"}, "ground_state": {"method": "r²SCAN", "program": "dft", "energy_above_hull_meV_per_atom": 0, "magnetic_order": "none"}, "notes_on_the_results": {"notes": ["ε∞ is 11.38 and ε₀ is 14.5, and 1/ε∞ − 1/ε₀, as a mean over directions, is 0.0185. The longitudinal polar modes that screen most lie between 14 and 43 meV. One mean stands for them only roughly.", "Electrons, at Γ: the conductivity mass is 0.45, and α uses ⟨√m⟩² = 0.46. Summed over the polar modes, α is 0.29, and with a mean phonon of 26 meV the length √(ħ/2mω) is 17.8 Å. The polaron is bound by 7.5 meV, and its mass is 0.47.", "Holes, at a point near k = (0, 0, 0.29): the conductivity mass is 0.58, and α uses ⟨√m⟩² = 0.72. Summed over the polar modes, α is 0.40, and with a mean phonon of 26 meV the length √(ħ/2mω) is 14.3 Å. The polaron is bound by 10.4 meV, and its mass is 0.63. With the band's anisotropy, the coupling is taken to add to the polaron's mass as α = 0.46 would in a round band. By direction and band, the masses run from about 0.28 to 2.3 or more, so one mass stands for them only roughly. Another valley at a point near k = (0, 0.27, 0), 0.12 eV further from the gap, is left out.", "With so narrow a calculated gap, ε∞ and a light band's mass can be far off, and the polarons' values with them."]}, "run_times": {"this_property": ["r²SCAN DFPT Γ-point phonons, permittivity and Born charges with their ground state (14 atoms, 5×5×5 k-mesh, further k-points of its own for the field's response): 1.7 min on 16 vCPUs (AMD EPYC).", "r²SCAN single point with band energies, 2 runs (14 atoms, 5×5×5 k-mesh): 9 s (bands at 56 k-points) and 19 s (bands at 105 k-points) on 16 vCPUs (AMD EPYC).", "r²SCAN single point with band energies, 3 runs (14 atoms, 5×5×5 k-mesh, bands at 7 k-points): 10 to 14 s each on 4 vCPUs (AMD EPYC), summing to 38 s.", "Together these used 37 vCPU-minutes."]}}